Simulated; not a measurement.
{"formula": "Sr2Rh3PdGa4", "space_group": "P-4m2", "property": "optical response and colour of a metal", "method": {"name": "r²SCAN", "program": "dft", "known_error": "In our tests on 21 metals, its reflectance near 633 nm missed the measured one by 4 percentage points in the median, but by 19 to 28 in copper, TiN and AuAl₂, and in an earlier test by 38 in VN."}, "notes": ["The spectrum is that of independent particles, without local fields or spin–orbit coupling. The free electrons' damping isn't calculated, but taken as 0.1 eV. The transitions between bands are smeared by 0.1 eV, and their lifetimes, which would smooth peaks and dips, are left out.", "A reflectance is a flat surface's at normal incidence, and the colour is that of its mirror reflection in daylight. They and ε are means over polarisations. The film is free-standing and has that mean ε, and the sunlight is AM1.5G. The sphere is far smaller than the wavelength, and a value for a range is a mean over photon energy.", "The lowest plasmon is taken as the first energy at which ε₁ rises through zero with an ε₂ under 2, or under 5 if that zero is sharp. The strongest peak of energy loss can lie far higher. Over 8 eV ε₁ often grazes zero, so the plasmon can be many eV wide, and another zero could have counted. Its energy hasn't been tested against measurement."], "values": {"unscreened_plasma_energy_of_free_electrons_eV": 3.83, "least_unscreened_plasma_energy_over_polarisations_eV": 3.03, "polarisation_of_plasmon_and_onset": "across c", "lowest_plasmon_eV": 12.66, "interband_onset_eV": null, "reflectance_percent": {"450 nm": 56, "550 nm": 59, "633 nm": 63, "650 nm": 64}, "permittivity_at_633_nm": {"ε1": -8.8, "ε2": 16}, "interband_ε2": {"0.5 eV": 68, "0.75 eV": 58, "1 eV": 45, "1.25 eV": 34, "1.5 eV": 24, "2 eV": 15, "3 eV": 8.5, "5 eV": 3.5}, "plasmonic_quality_−ε1/ε2_at_633_nm": 0.55, "colour_CIELAB": {"L*": 81, "a*": 3, "b*": 4, "C*": 5}, "sunlight_absorbed_by_an_opaque_piece_percent": 36, "daylight_through_a_10_nm_film_percent": 31, "width_of_hyperbolic_range_eV": 0.0, "absorption_of_a_small_sphere_in_water_um2_per_um3": {"400 to 700 nm": 22, "700 to 1350 nm": 4.7}, "mean_interband_ε2_from_800_to_2500_nm": 45}, "structure": {"cell": {"a": 4.323, "c": 10.22}, "sites": [["Sr", "2g", 0, 0.5, 0.2471], ["Rh", "1a", 0, 0, 0], ["Rh", "2g", 0, 0.5, 0.6249], ["Pd", "1b", 0.5, 0.5, 0], ["Ga", "1c", 0.5, 0.5, 0.5], ["Ga", "1d", 0, 0, 0.5], ["Ga", "2g", 0, 0.5, 0.873]], "relaxed_in": "r²SCAN", "starting_structure": "a calculated one from the Alexandria database"}, "ground_state": {"method": "r²SCAN", "program": "dft", "energy_above_hull_meV_per_atom": 33, "magnetic_order": "none"}, "notes_on_the_results": {"notes": ["The free electrons' plasma energy is 3.83 eV (4.2 across c and 3.0 along c). The plasmon is given for light polarised across c, where the crystal conducts best. That polarisation's ε₁ first rises through zero at 5.34 eV, but with an ε₂ of 2.9 that is too damped to count as a plasmon. With such a loss a zero counts only if its width is under a fifth of its energy, and this one's width is 2.36 eV. The lowest zero that is sharp, or has little loss, is the plasmon at 12.66 eV.", "For light polarised across c, the ε₂ of the transitions between bands is already over 1 at 0.3 eV, the lowest energy that is looked at, so no onset is given. A clear window, in which it stays under 1 just above the plasmon, is looked for only where the plasmon lies under 5 eV.", "At 633 nm, depending on the polarisation, it reflects 62% across c and 66% along c, a contrast of 3 points by the unrounded values.", "Between 0.5 and 5 eV, a small sphere of it in water absorbs with its most prominent peak at 4.75 eV, where its cross-section for each volume is 91 μm² per μm³ and ε is −1.2 + 3.5i for the polarisation that absorbs most. The sphere's plasmon needs ε₁ near −3.5 and a small ε₂.", "From 0.33 eV to 0.85 eV, ε₁ is negative for one polarisation and positive for another, and that is the widest of several such stretches. But to count as hyperbolic it has to be larger in size than ε₂ in both, and no such range is 0.05 eV wide. Within that stretch it comes nearest at 0.52 eV, where ε is −36 + 77i across c and 20 + 80i along c."]}, "run_times": {"this_property": ["r²SCAN single point with independent-particle optics (10 atoms, 294 k-points, 147-point k-mesh for the optics, 160 bands, k·p interpolation between the k-points): 98 s on 4 vCPUs (AMD EPYC)."]}}